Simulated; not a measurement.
{"material": "amorphous Co₆₁B₃₄W₅", "nominal_atomic_percent": {"B": 34.0, "Co": 61.0, "W": 5.0}, "how_its_cells_were_made": "The learned potential PET-OMat-S 1.0 cooled 4 melts of about 100 atoms (starting temperature 2500 to 2600 K) at 69 to 70 K/ps, with its pressure corrected to DFT's, to 45% of their starting temperature, and then to 300 K in a few ps. VASP, in r²SCAN at one k-point, with collinear spin from a ferromagnetic start, then relaxed each glass's atoms and volume at 0 K. So fast a quench leaves more disorder than a real glass has, and the composition may really crystallise or unmix.", "cell": "Number 1 of 4. One cell's values scatter about the glass's.", "atoms_in_the_cell": {"B": 34, "Co": 60, "W": 5}, "structure": {"method": "A learned potential's quench, relaxed in r²SCAN by VASP.", "cubic_cell_side_angstrom": 9.656, "positions_angstrom": {"B": [[8.71, 1.59, 1.13], [4.92, 0.42, 1.03], [7.69, 1.5, 6.71], [5.1, 5.08, 7.22], [2.51, 0.26, 4.19], [6.02, 8.53, 6.91], [3.41, 1.09, 6.96], [0.24, 1.16, 2.34], [5.19, 5.26, 3.69], [0.1, 5.15, 1.41], [8.76, 5.55, 5.89], [1.1, 4.19, 7.89], [4.1, 3.34, 9.52], [1.84, 1.19, 7.95], [1.49, 1.59, 4.88], [3.26, 7.71, 2.24], [8.13, 4.74, 2.2], [8.05, 6.99, 8.54], [3.49, 9.09, 0.68], [1.34, 6.16, 4.42], [3.62, 5.05, 0.22], [3.25, 3.94, 5.76], [1.68, 7.0, 8.31], [6.8, 7.67, 2.76], [9.54, 8.71, 6.23], [0.03, 7.89, 7.83], [5.07, 6.07, 0.58], [8.16, 8.68, 3.46], [7.58, 4.15, 5.44], [6.39, 8.08, 5.1], [0.56, 2.38, 8.18], [3.31, 7.46, 5.78], [7.54, 3.82, 8.78], [0.44, 7.96, 2.86]], "Co": [[5.15, 7.95, 1.45], [8.97, 3.56, 7.03], [2.31, 3.06, 8.94], [7.77, 9.59, 5.44], [9.62, 3.17, 2.25], [1.75, 9.0, 1.76], [9.52, 5.83, 7.87], [7.92, 5.45, 0.23], [1.99, 1.67, 2.89], [4.43, 9.11, 5.27], [5.58, 1.81, 2.58], [3.33, 5.7, 4.78], [6.2, 9.37, 3.52], [7.93, 1.32, 3.1], [0.99, 1.4, 0.4], [9.33, 7.34, 4.68], [9.63, 1.01, 6.8], [6.96, 0.47, 1.03], [1.64, 9.0, 8.8], [1.66, 5.35, 9.51], [5.18, 6.77, 6.13], [7.31, 7.79, 0.57], [6.6, 3.0, 7.15], [3.57, 1.94, 1.33], [9.0, 9.21, 1.69], [7.15, 5.26, 7.18], [4.18, 3.06, 7.36], [3.82, 5.77, 2.22], [2.3, 3.9, 1.59], [1.81, 2.66, 6.51], [1.39, 7.31, 6.38], [5.88, 6.91, 8.46], [6.92, 3.74, 3.52], [3.14, 5.73, 7.4], [4.16, 3.53, 3.56], [9.22, 4.97, 3.96], [3.68, 8.36, 7.58], [8.54, 6.77, 2.46], [8.31, 1.88, 8.78], [3.19, 7.17, 0.17], [6.33, 5.84, 2.13], [3.65, 1.77, 5.07], [5.45, 0.83, 7.0], [4.91, 7.3, 3.76], [7.41, 3.15, 1.13], [2.3, 7.94, 4.03], [1.47, 6.25, 2.39], [5.1, 3.87, 1.54], [5.48, 9.08, 8.99], [0.33, 0.03, 4.08], [5.39, 4.27, 5.46], [9.58, 3.72, 9.58], [2.03, 9.63, 6.09], [6.18, 1.91, 4.94], [3.9, 9.63, 2.83], [3.56, 0.93, 8.92], [7.84, 7.4, 6.55], [7.03, 6.05, 4.59], [5.58, 4.58, 8.97], [1.13, 4.97, 6.03]], "W": [[7.81, 9.27, 8.21], [5.81, 2.01, 9.26], [0.18, 7.32, 0.39], [9.06, 2.51, 4.83], [1.75, 3.8, 4.02]]}}, "density": {"method": "The volume that VASP's r²SCAN gave after the learned potential's quench.", "known_error": "Against 31 measured amorphous metals it was 3% high on average, and its root-mean-square error in a change was 9%.", "g_per_cm3": 8.89}}